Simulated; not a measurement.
{"material": "I4/mcm W₅Si₃(101) on C2/m Nb₆C₅(11-1)", "family": "joints between two conductors", "design": {"substrate": "Nb6C5", "film": "W5Si3", "fit": 1}, "method": "One abrupt interface between two stoichiometric slabs in vacuum, at 0 K, with the film strained to the substrate. Indices are on the axes of each space group's standard setting. Each crystal was relaxed beforehand in r²SCAN+rVV10 in VASP. The learned potential PET-MAD ranked its faces and endings, and with D3 chose the arrangement, and but for magnetic metals and some other magnets set the film's thinning and inner displacements and each slab's far face, which DFT holds as they are. r²SCAN+rVV10 in our DFT code (PAW, 480 eV, dipole correction) relaxed up to 6 Å on each side of the interface, and the same atoms of each slab alone, for up to three pairs of endings. The values are those of the pair with the highest work of separation less the cost of its two cuts, which is the potential's less what the bare slabs gain in DFT.", "check_against_measurements": {"summary": "The works were compared with published values for 30 pairs. The 6 pairs of solid elements, whose values rest on estimated surface energies, were 0.27 J/m² off (root mean square), but the 24 of a metal on a carbide, nitride or boride, mostly measured as liquid drops and then raised by 28% (the median by which the solid metals' calculated surface energies exceed their liquids' measured surface tensions), were 1.3 J/m² too high on average, and their differences hardly beat predicting none (1.15 against 1.26 J/m²). The work functions of 41 faces, nearly all of elements, were 0.31 eV off, and 0.11 eV too low on average. Works between other compounds, and the distance, are unchecked. About a fifth of the library was added after this comparison: most of its magnets, ordered alloys and semimetals, every crystal of over 24 atoms, and those with Pr, Nd or a noble gas.", "properties": {"work of separation": {"bar": "missed, with an error in a change of 1.18 J/m², against a bar of 0.45 and 1.44 for predicting no change", "least_change_taken_as_resolved": "1.45 J/m²"}, "contact potential": {"bar": "missed, with an error in a change of 0.41 eV, against a bar of 0.30 and 0.82 for predicting no change", "least_change_taken_as_resolved": "0.45 eV"}}}, "warnings": ["Nothing tests how far the two crystals would react in time, or whether this interface could be grown. Other faces, endings or oxygen contents can give very different values."], "substrate": {"formula": "Nb6C5", "space_group": "C2/m", "lattice_lengths_A": [5.478, 9.474, 5.469], "face": "(11-1)", "cells_in_the_ending": 1, "outer_planes_before_relaxing": "Nb₂, C₂ at 0.7 Å, Nb₂ at 1.3 Å, C₂ at 2.0 Å", "on_the_relaxed_bare_face": "each element's outermost atom lies at a depth of 0.0 Å for Nb and 0.4 Å for C", "bare_work_function_eV": 3.63}, "film": {"formula": "W5Si3", "space_group": "I4/mcm", "lattice_lengths_A": [9.595, 9.595, 4.925], "face": "(101)", "cells_in_the_ending": 1, "outer_planes_before_relaxing": "W, W at 0.7 Å, WSi at 1.2 Å, W₂Si at 1.5 Å", "on_the_relaxed_bare_face": "each element's outermost atom lies at a depth of 0.0 Å for W and 0.4 Å for Si", "note": "The lattice lengths are the unstrained crystal's, and the bare levels the strained film's.", "bare_work_function_eV": 4.41}, "fit": "2 cells of W₅Si₃(101) on 3 of Nb₆C₅(11-1), with [1-1-1] along [112], in 99.1 Å² and 195 atoms; the film is strained by −1.5% and −2.9% in the plane and +2.2% along its normal", "values": {"work_of_separation_J_per_m2": 4.87, "shortest_distance_across_A": 2.06, "contact_potential_eV": 0.78}, "standard_errors": {"work_of_separation_J_per_m2": 0.18, "contact_potential_eV": 0.4, "shortest_distance_across_A": 0.06}, "definitions": {"work_of_separation_J_per_m2": "The energy to part the interface into two relaxed slabs, with the film still strained.", "shortest_distance_across_A": "The shortest distance between an atom of the substrate and one of the film.", "contact_potential_eV": "The film's work function less the substrate's, on the bare faces that join.", "standard_errors": "Rough allowances for tied endings, a field in a slab, charge in r²SCAN's bands or a semimetal's gap on the k-mesh. They aren't statistical, and leave out the method's own error."}, "search": ["the learned potential PET-MAD, with D3's dispersion, relaxed 96 placings of 6 pairs of endings, and has a work of separation of 5.04 J/m² for this one", "Nb₆C₅ ends, before relaxing and in one cell of its face, in Nb₂, C₂ at 0.7 Å, Nb₂ at 1.3 Å, C₂ at 2.0 Å", "W₅Si₃ ends, before relaxing and in one cell of its face, in W, W at 0.7 Å, WSi at 1.2 Å, W₂Si at 1.5 Å"], "other_endings": ["in the same DFT with W₅Si₃ ending in W, WSi at 0.5 Å, W₂Si at 0.8 Å, Si at 1.1 Å, which ranks 0.06 J/m² behind: contact potential +1.17 eV and work of separation 4.52 J/m², with a bare work function of 4.80 eV for W₅Si₃ and W–C nearest across (its joined cell's furthest atom, of W, moved 0.37 Å)", "in the same DFT with Nb₆C₅ ending in C, Nb₂ at 0.7 Å, C₂ at 1.4 Å, Nb₂ at 2.0 Å, which ranks 0.25 J/m² behind: contact potential −0.01 eV and work of separation 4.62 J/m², with a bare work function of 4.42 eV for Nb₆C₅ and Si–C nearest across (its joined cell's furthest atom, of W, moved 1.25 Å; less sure, for a rearranged joined cell)", "another pair of endings ties with the first, in this ranking or in the potential's alone, so its values could have come first"], "bonding": "shortest distance across 2.06 Å (W–C, the film's atom first); contacts within 1.17 times their covalent radii and 0.7 Å of both atoms' shortest: W–C 4.0 per nm² at 2.06–2.12 Å, Si–Nb 8.1 per nm² at 2.66–3.09 Å, W–Nb 14.1 per nm² at 2.75–3.46 Å", "structure": {"cell_A": [[3.652, 6.035, 0.0], [-12.763, 6.035, 0.0], [0.0, 0.0, 38.4]], "symbols": "C Nb Nb C C Nb Nb C C Nb Nb C Nb Nb C C Nb Nb C C Nb Nb C Nb Nb C C Nb Nb C C Nb Nb C Nb Nb C C Nb Nb C C Nb Nb C Nb Nb C C Nb Nb C C Nb Nb C Nb Nb C C Nb Nb C C Nb Nb C Nb Nb C C Nb Nb C C Nb Nb C Nb Nb C C Nb Nb C C Nb Nb C Nb Nb C C Nb Nb C C Nb Nb Si W W Si W Si W W Si W W Si W Si W W Si W W Si W Si W W Si W W Si W Si W W Si W W Si W Si W W Si W W Si W Si W W Si W W Si W Si W W Si W W Si W Si W W Si W W Si W Si W W Si W W Si W Si W W Si W W Si W Si W W Si W W Si W Si W W", "substrate_atoms": 99, "positions_from_the_learned_potential_A": [[-7.94, 10.73, 6.65], [-5.35, 6.51, 7.35], [-6.29, 9.68, 7.4], [-9.08, 5.49, 7.88], [-4.51, 8.47, 7.8], [-7.2, 4.37, 8.33], [-2.81, 7.37, 8.68], [-7.27, 9.32, 9.21], [-6.34, 6.29, 9.22], [-5.5, 8.16, 9.9], [-10.1, 5.21, 9.97], [-3.61, 7.13, 10.58], [-8.09, 9.04, 11.26], [-7.23, 6.08, 11.31], [-6.37, 7.95, 11.94], [-7.26, 10.97, 11.95], [-4.49, 6.87, 12.5], [-5.5, 9.85, 12.73], [-8.2, 5.75, 13.29], [-3.61, 8.78, 13.27], [-8.23, 10.64, 13.9], [-7.37, 7.68, 13.96], [-6.37, 9.6, 14.64], [-9.03, 5.49, 15.34], [-4.51, 8.54, 15.32], [-7.31, 4.38, 15.96], [-2.72, 7.4, 15.98], [-7.27, 9.33, 16.57], [-6.43, 6.22, 16.88], [-5.41, 8.2, 17.23], [-10.07, 5.22, 17.39], [-3.67, 7.06, 17.86], [-8.28, 4.1, 17.89], [-0.65, 4.7, 6.65], [-10.82, 6.51, 7.35], [1.0, 3.65, 7.4], [1.86, 5.49, 7.88], [-9.98, 8.47, 7.8], [-9.02, 10.41, 8.33], [-8.28, 7.37, 8.68], [0.02, 3.29, 9.21], [-11.81, 6.29, 9.22], [-10.97, 8.16, 9.9], [0.85, 5.21, 9.97], [-9.09, 7.13, 10.58], [-0.8, 3.0, 11.26], [-12.7, 6.08, 11.31], [0.92, 1.91, 11.94], [0.03, 4.94, 11.95], [-9.97, 6.87, 12.5], [1.79, 3.82, 12.73], [2.75, 5.76, 13.26], [-9.08, 8.78, 13.28], [-0.94, 4.6, 13.9], [-0.08, 1.66, 13.95], [0.93, 3.56, 14.63], [1.94, 5.48, 15.3], [-9.96, 8.55, 15.31], [-9.1, 10.43, 15.97], [-8.18, 7.39, 16.0], [0.07, 3.28, 16.56], [-11.9, 6.33, 16.82], [-10.95, 8.24, 17.33], [0.98, 5.21, 17.23], [-9.22, 7.16, 17.9], [-10.06, 10.08, 17.9], [-6.12, 4.7, 6.65], [0.12, 6.51, 7.35], [-4.47, 3.65, 7.4], [-3.61, 5.49, 7.88], [-2.69, 2.44, 7.8], [-1.73, 4.37, 8.33], [-0.99, 1.34, 8.68], [-5.45, 3.29, 9.21], [-0.87, 6.29, 9.22], [-3.68, 2.13, 9.9], [-4.62, 5.21, 9.97], [-1.79, 1.09, 10.58], [-6.27, 3.0, 11.26], [-1.76, 6.08, 11.31], [-0.9, 7.95, 11.94], [-5.44, 4.94, 11.95], [0.98, 6.87, 12.5], [-3.68, 3.82, 12.73], [-2.73, 5.75, 13.28], [-1.8, 2.74, 13.3], [-6.42, 4.61, 13.91], [-1.89, 7.69, 13.96], [-4.56, 3.57, 14.65], [-3.55, 5.46, 15.3], [-2.7, 2.52, 15.36], [-1.84, 4.38, 15.98], [-0.89, 1.37, 15.98], [-5.46, 3.31, 16.63], [-0.95, 6.29, 16.69], [-3.69, 2.19, 17.38], [-4.58, 5.21, 17.38], [-1.9, 1.09, 17.86], [-2.83, 4.13, 17.95], [-4.29, 8.25, 31.75], [-1.68, 1.65, 31.28], [-5.52, 6.12, 31.37], [-0.54, 7.76, 31.52], [-2.72, 6.41, 31.02], [-1.58, 4.16, 31.08], [-5.97, 3.28, 30.52], [0.16, 5.69, 30.04], [-4.27, 4.89, 29.55], [-3.11, 2.72, 29.25], [-0.18, 2.92, 29.16], [-1.51, 7.37, 29.13], [-4.06, 7.39, 28.99], [-1.61, 0.77, 28.78], [-2.07, 5.02, 28.38], [-5.74, 3.39, 27.72], [0.17, 4.63, 27.29], [-0.08, 7.07, 27.05], [-1.21, 2.53, 26.92], [-2.58, 7.07, 26.92], [-4.68, 5.7, 26.82], [-3.53, 3.5, 26.56], [-4.31, 8.75, 26.15], [-1.89, 5.08, 25.48], [-6.32, 4.28, 25.07], [-1.53, 8.13, 24.82], [-2.26, 2.23, 24.7], [-3.62, 6.75, 24.7], [0.26, 3.73, 24.59], [0.01, 6.2, 24.33], [-4.12, 4.39, 23.94], [-4.1, 8.82, 23.28], [-1.9, 3.95, 22.84], [-2.13, 6.44, 22.65], [-3.3, 1.9, 22.36], [-4.64, 6.44, 22.5], [-6.71, 5.05, 22.37], [-5.54, 2.84, 22.04], [0.02, 5.13, 21.81], [-3.89, 4.43, 21.07], [1.46, 6.75, 20.48], [-3.59, 7.69, 20.55], [-0.67, 7.91, 19.35], [-5.5, 6.12, 20.19], [-1.62, 3.13, 20.23], [-2.04, 5.79, 19.96], [-6.08, 3.81, 19.56], [0.11, 5.06, 19.06], [2.09, 5.24, 31.75], [-8.06, 4.67, 31.28], [0.86, 3.1, 31.37], [-6.92, 10.78, 31.52], [-9.1, 9.42, 31.02], [-7.96, 7.18, 31.08], [-12.35, 6.3, 30.52], [-6.22, 8.71, 30.04], [-10.65, 7.9, 29.55], [-9.49, 5.73, 29.25], [-6.57, 5.94, 29.16], [-7.89, 10.39, 29.13], [2.32, 4.38, 28.99], [-7.99, 3.79, 28.78], [-8.45, 8.04, 28.38], [-12.12, 6.41, 27.72], [-6.21, 7.65, 27.29], [-6.46, 10.09, 27.05], [-7.59, 5.55, 26.92], [-8.96, 10.08, 26.92], [-11.06, 8.71, 26.82], [-9.91, 6.52, 26.56], [2.07, 5.73, 26.15], [-8.27, 8.09, 25.48], [0.06, 1.27, 25.07], [-7.91, 11.15, 24.82], [-8.64, 5.25, 24.7], [-10.0, 9.77, 24.7], [-6.12, 6.74, 24.58], [-6.37, 9.22, 24.32], [-10.49, 7.41, 23.95], [2.27, 5.79, 23.29], [-8.27, 6.97, 22.84], [-8.51, 9.45, 22.66], [-9.69, 4.93, 22.36], [1.73, 3.4, 22.51], [-0.33, 2.03, 22.4], [-11.93, 5.85, 22.05], [-6.36, 8.16, 21.81], [-10.28, 7.42, 21.08], [-4.87, 9.8, 20.53], [2.78, 4.63, 20.58], [-7.03, 10.91, 19.38], [0.86, 3.05, 20.19], [-7.98, 6.16, 20.17], [-8.43, 8.79, 20.0], [0.25, 0.72, 19.59], [-6.26, 8.14, 19.07]], "relaxed_positions_A": [[-7.94, 10.73, 6.65], [-5.35, 6.51, 7.35], [-6.29, 9.68, 7.4], [-9.08, 5.49, 7.88], [-4.51, 8.47, 7.8], [-7.2, 4.37, 8.33], [-2.81, 7.37, 8.68], [-7.27, 9.32, 9.21], [-6.34, 6.29, 9.22], [-5.5, 8.16, 9.9], [-10.1, 5.21, 9.97], [-3.61, 7.13, 10.58], [-8.09, 9.04, 11.26], [-7.23, 6.08, 11.31], [-6.37, 7.95, 11.94], [-7.26, 10.97, 11.95], [-4.49, 6.87, 12.5], [-5.5, 9.85, 12.73], [-8.2, 5.75, 13.29], [-3.62, 8.78, 13.27], [-8.25, 10.64, 13.9], [-7.39, 7.68, 13.95], [-6.39, 9.6, 14.63], [-9.04, 5.48, 15.34], [-4.52, 8.53, 15.32], [-7.33, 4.37, 15.96], [-2.74, 7.4, 15.97], [-7.28, 9.33, 16.56], [-6.44, 6.24, 16.89], [-5.43, 8.21, 17.23], [-10.07, 5.23, 17.37], [-3.7, 7.07, 17.88], [-8.31, 4.1, 17.9], [-0.65, 4.7, 6.65], [-10.82, 6.51, 7.35], [1.0, 3.65, 7.4], [1.86, 5.49, 7.88], [-9.98, 8.47, 7.8], [-9.02, 10.41, 8.33], [-8.28, 7.37, 8.68], [0.02, 3.29, 9.21], [-11.81, 6.29, 9.22], [-10.97, 8.16, 9.9], [0.85, 5.21, 9.97], [-9.09, 7.13, 10.58], [-0.8, 3.0, 11.26], [-12.7, 6.08, 11.31], [0.92, 1.91, 11.94], [0.03, 4.94, 11.95], [-9.97, 6.87, 12.5], [1.79, 3.82, 12.73], [2.75, 5.76, 13.27], [-9.09, 8.78, 13.28], [-0.96, 4.6, 13.9], [-0.1, 1.65, 13.93], [0.91, 3.56, 14.64], [1.93, 5.47, 15.31], [-9.97, 8.55, 15.31], [-9.12, 10.43, 15.97], [-8.2, 7.39, 16.0], [0.05, 3.28, 16.56], [-11.93, 6.32, 16.82], [-10.98, 8.23, 17.32], [0.95, 5.2, 17.22], [-9.25, 7.15, 17.89], [-10.09, 10.08, 17.93], [-6.12, 4.7, 6.65], [0.12, 6.51, 7.35], [-4.47, 3.65, 7.4], [-3.61, 5.49, 7.88], [-2.69, 2.44, 7.8], [-1.73, 4.37, 8.33], [-0.99, 1.34, 8.68], [-5.45, 3.29, 9.21], [-0.87, 6.29, 9.22], [-3.68, 2.13, 9.9], [-4.62, 5.21, 9.97], [-1.79, 1.09, 10.58], [-6.27, 3.0, 11.26], [-1.76, 6.08, 11.31], [-0.9, 7.95, 11.94], [-5.44, 4.94, 11.95], [0.98, 6.87, 12.5], [-3.68, 3.82, 12.73], [-2.73, 5.75, 13.27], [-1.81, 2.75, 13.29], [-6.43, 4.6, 13.89], [-1.9, 7.69, 13.95], [-4.58, 3.57, 14.65], [-3.56, 5.47, 15.29], [-2.72, 2.53, 15.36], [-1.86, 4.38, 15.98], [-0.92, 1.37, 15.98], [-5.47, 3.31, 16.62], [-0.97, 6.3, 16.7], [-3.7, 2.2, 17.37], [-4.59, 5.21, 17.34], [-1.94, 1.07, 17.86], [-2.87, 4.12, 17.96], [-4.27, 8.21, 31.79], [-1.67, 1.61, 31.31], [-5.51, 6.07, 31.41], [-0.52, 7.72, 31.55], [-2.71, 6.36, 31.06], [-1.56, 4.12, 31.12], [-5.95, 3.24, 30.55], [0.18, 5.65, 30.07], [-4.26, 4.84, 29.59], [-3.1, 2.67, 29.28], [-0.17, 2.88, 29.2], [-1.49, 7.33, 29.16], [-4.05, 7.35, 29.03], [-1.59, 0.73, 28.82], [-2.05, 4.98, 28.41], [-5.73, 3.35, 27.76], [0.18, 4.59, 27.32], [-0.06, 7.03, 27.08], [-1.2, 2.49, 26.96], [-2.57, 7.03, 26.95], [-4.66, 5.65, 26.86], [-3.52, 3.46, 26.59], [-4.29, 8.7, 26.18], [-1.88, 5.03, 25.52], [-6.31, 4.24, 25.11], [-1.52, 8.09, 24.86], [-2.24, 2.19, 24.73], [-3.61, 6.71, 24.73], [0.27, 3.69, 24.6], [0.03, 6.16, 24.34], [-4.1, 4.34, 24.0], [-4.07, 8.78, 23.32], [-1.9, 3.92, 22.85], [-2.09, 6.42, 22.68], [-3.31, 1.85, 22.37], [-4.61, 6.38, 22.52], [-6.7, 5.02, 22.39], [-5.54, 2.81, 22.03], [0.06, 5.08, 21.85], [-3.87, 4.38, 21.08], [1.44, 6.71, 20.48], [-3.57, 7.65, 20.59], [-0.67, 7.94, 19.37], [-5.47, 6.07, 20.18], [-1.6, 3.09, 20.19], [-2.02, 5.79, 19.95], [-6.11, 3.78, 19.58], [0.11, 5.0, 19.1], [2.11, 5.19, 31.79], [-8.05, 4.63, 31.31], [0.87, 3.06, 31.41], [-6.9, 10.74, 31.55], [-9.09, 9.38, 31.06], [-7.95, 7.13, 31.12], [-12.34, 6.26, 30.55], [-6.21, 8.67, 30.07], [-10.64, 7.86, 29.59], [-9.48, 5.69, 29.28], [-6.55, 5.9, 29.2], [-7.88, 10.35, 29.16], [2.34, 4.33, 29.03], [-7.97, 3.75, 28.82], [-8.44, 8.0, 28.41], [-12.11, 6.37, 27.76], [-6.2, 7.61, 27.32], [-6.44, 10.05, 27.08], [-7.58, 5.51, 26.96], [-8.95, 10.04, 26.95], [-11.04, 8.67, 26.86], [-9.9, 6.48, 26.59], [2.09, 5.69, 26.18], [-8.26, 8.05, 25.52], [0.07, 1.22, 25.11], [-7.9, 11.1, 24.86], [-8.63, 5.21, 24.73], [-9.99, 9.73, 24.73], [-6.11, 6.71, 24.6], [-6.35, 9.17, 24.34], [-10.48, 7.36, 24.0], [2.31, 5.76, 23.33], [-8.27, 6.93, 22.85], [-8.47, 9.43, 22.69], [-9.69, 4.88, 22.38], [1.77, 3.35, 22.53], [-0.32, 2.0, 22.42], [-11.93, 5.83, 22.05], [-6.33, 8.1, 21.84], [-10.25, 7.38, 21.08], [-4.87, 9.75, 20.54], [2.8, 4.62, 20.61], [-7.01, 10.96, 19.38], [0.9, 3.01, 20.22], [-7.97, 6.13, 20.14], [-8.41, 8.8, 19.99], [0.22, 0.7, 19.61], [-6.25, 8.1, 19.11]], "largest_force_eV_per_A": 0.054}, "run_times": ["structure search with the learned potential PET-MAD and D3 (195 atoms): 761 s on 16 vCPUs (AMD EPYC).", "r²SCAN+rVV10 relaxation of a slab in our DFT code, 7 runs (96 to 195 atoms): 152 to 750 s each on 16 vCPUs (AMD EPYC, Intel Xeon).", "r²SCAN+rVV10 single point of a slab in our DFT code, 7 runs (96 to 195 atoms): 76 to 812 s each on 16 vCPUs (AMD EPYC, Intel Xeon)."]}